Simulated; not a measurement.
{"formula": "BaNiF5", "space_group": "P2_12_12_1", "property": "band gap", "method": {"name": "HSE06, without phonons or spin–orbit coupling", "program": "dft", "known_error": "In our tests on 44 magnetic insulators of 3d metals, HSE06 missed the measured gap, mostly an edge of absorption, by 0.7 eV on average, and was usually too wide."}, "notes": ["Excitations within a partly filled d shell can absorb light far below this gap.", "Coordinates of k are in the reciprocal axes of the conventional cell.", "The remaining notes are on the crystal's structure and ground state.", "r²SCAN+U can choose the wrong magnetic order, or give one to a crystal that really has none."], "structure": {"cell": {"a": 4.801, "b": 5.72, "c": 13.809}, "sites": [["Ba", "4a", 0.2295, 0.1433, 0.1599], ["Ni", "4a", 0.1562, 0.1313, 0.4166], ["F", "4a", 0.0055, 0.8983, 0.4859], ["F", "4a", 0.0451, 0.8737, -0.0009], ["F", "4a", 0.1402, 0.6343, 0.1645], ["F", "4a", 0.1892, 0.1038, 0.8269], ["F", "4a", 0.208, 0.6298, 0.844]], "relaxed_in": "r²SCAN+U (U = 2.4 eV on Ni)", "starting_structure": "a guess, made by putting other elements into another crystal's structure, and relaxing or resizing it with learned potentials"}, "values": {"band_gap_eV": 3.19, "gap_type": "direct", "valence_top_at": "Γ", "conduction_bottom_at": "Γ", "least_direct_gap_eV": 3.19, "sizes_of_the_largest_moments_within_atomic_spheres_μB": {"Ni": 0.87}}, "ground_state": {"method": "r²SCAN+U", "program": "dft", "energy_above_hull_meV_per_atom": 0, "band_gap_eV": 1.35, "magnetic_order": "ferromagnetic"}, "notes_on_the_results": {"notes": ["Both edges belong to the majority spin.", "The conduction bands are as low at a point near k = (0.2, 0, 0), to within 0.01 eV."]}, "run_times": {"this_property": ["HSE06 single point with band energies (28 atoms, 30 k-points, bands at 7 k-points, spin-polarised): 3.6 min on 16 vCPUs (AMD EPYC)."]}}